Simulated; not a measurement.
{"series": "3.16 guests per nm² at the asymmetric 104° boundary (2 -3 5)/(-1 0 -1) of NiSi (MnP type)", "what_changes": "the guest", "about": "These values are gathered from the members' own records, and the series may have further members that aren't given here. A pair of members is compared in the methods that have both. The methods disagree on it if two put it in opposite orders, each by more than any stated margin, and it's otherwise too close to tell if one is within that margin. Signs are counted likewise. A percentage is null where the mean size is within the margin. Agreement between methods doesn't show that they're right.", "quantities": [{"quantity": "the added specific resistance at 300 K, in fΩ m²", "methods_and_checks": ["Plane-wave DFT, of one flat boundary in a small repeat, which r²SCAN relaxed from learned potentials' proposals. Clean, it has about 1.9 fΩ m² in r²SCAN. A resistance is from the Landauer transmission, and leaves out the perfect crystals' ballistic one. We found no usable measurement of what a known amount of an impurity adds to a boundary's resistance. On elemental metals' clean boundaries this method missed its lab check, as in earlier studies, since real polycrystals resisted up to several times as much. These energies haven't been compared with measurements."], "agreement": {"margin": 0.03, "all methods": {"on_each_pair's_order": {"agree": 25, "disagree": 0, "too_close_to_tell": 3}}, "PBEsol against r²SCAN": {"on_each_pair's_order": {"agree": 27, "disagree": 0, "too_close_to_tell": 1}, "mean_difference": 0.009, "mean_absolute_difference_as_percent_of_the_mean_size": 4.5}, "LAK against r²SCAN": {"on_each_pair's_order": {"agree": 25, "disagree": 0, "too_close_to_tell": 3}, "mean_difference": -0.009, "mean_absolute_difference_as_percent_of_the_mean_size": 5.3}}}, {"quantity": "the segregation energy from the bulk, in eV for each guest, which favours the boundary if negative"}]}